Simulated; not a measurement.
{"formula": "Sb4As2Se3", "space_group": "C2/m", "property": "surface energy and work function", "of": {"face": "(1 0 1)", "termination": "SbAs (out of Sb4As2Se3), with Sb3AsSe3 (out of Sb4As2Se3) at 2.91 Å and Sb4As2Se3 at 5.82 Å beneath it as cut"}, "method": {"name": "r²SCAN+rVV10 on a slab", "program": "dft", "known_error": "In our r²SCAN tests, work functions were 0.2 eV too low on average and up to 0.7 (37 faces of 16 crystals), and five elements' mean surface energies within 21% of measurement; compounds' are untested."}, "notes": ["The surface stress is rough: in our test on one face of a metal, it went from 0.8 to 1.9 N/m with the mesh and the thickness.", "The cut isn't flat, but goes round some atoms.", "The slab is bare and stoichiometric. A learned potential (PET-OMat) chose its cut and starting positions, from which r²SCAN+rVV10 relaxed it, with its middle held. A reconstruction may have been missed, and no other thickness was tried.", "The values leave out spin–orbit coupling."], "caution": "The crystal's structure or ground state is in some doubt; see the notes after the results.", "structure": {"cell": {"a": 14.017, "b": 3.977, "c": 10.52, "beta": 121.88}, "sites": [["Sb", "4i", 0.184, 0, 0.32], ["Sb", "4i", 0.3969, 0, 0.1053], ["As", "4i", 0.4042, 0, 0.5988], ["Se", "2a", 0, 0, 0], ["Se", "4i", 0.1896, 0, 0.8053]], "relaxed_in": "r²SCAN+rVV10", "starting_structure": "a calculated one from the Alexandria database", "slab": {"atoms": 36, "thickness_A": 11.6, "surface_cell": {"a": 3.98, "b": 21.51, "gamma": 90.0}}}, "values": {"surface_energy_J_per_m2": 0.41, "work_function_eV": 4.73, "tensile_surface_stress_averaged_over_directions_N_per_m": 0.6, "outer_atoms_move_out_from_slab_middle_A": {"As": -0.1, "Sb": -0.32}}, "ground_state": {"method": "r²SCAN+rVV10", "program": "dft", "energy_above_hull_meV_per_atom": 76, "magnetic_order": "none"}, "notes_on_the_results": {"notes": ["The cut breaks 7.0 Sb–As (2.93 Å) and 2.3 Sb–Se (2.95 Å) bonds per nm², besides 4.7 Sb–Se (3.36 Å) contacts, for the two new faces together.", "Another cut of this face gives 0.32 J/m².", "The remaining notes are on the crystal's structure and ground state.", "The crystal's relaxation moved far from the starting structure.", "The ground state's bands, in r²SCAN+rVV10, touch or overlap only slightly, and that functional can close a real gap."]}, "run_times": {"this_property": ["The learned potential PET-OMat, first guess at the structure, which DFT may not use (9 atoms): 14 s on 4 vCPUs (AMD EPYC).", "The learned potential PET-OMat, screening and relaxations of candidate slabs, 3 runs (at most 112 atoms): from 28 s (1 face) to 4.8 min (17 faces) on 16 vCPUs, summing to 6.7 min.", "r²SCAN+rVV10 relaxation in a fixed cell, 4 runs (cell with vacuum): from 46 s (36 atoms, 20 k-points, 8 steps) to 2.7 min (54 atoms, 15 k-points, 9 steps) on 16 vCPUs, summing to 6.7 min.", "r²SCAN+rVV10 single point, 6 runs: from 47 s (18 atoms, 112 k-points, cell with vacuum) to 2.1 min (54 atoms, 35 k-points, cell with vacuum) on 16 vCPUs, summing to 7.7 min.", "r²SCAN+rVV10 single point (9 atoms, 896 k-points): 4 s on one H100 GPU.", "r²SCAN+rVV10 single point with band energies, 2 runs (cell with vacuum): 86 s (36 atoms, 42 k-points, bands at 15 k-points) and 2.9 min (54 atoms, 35 k-points, bands at 17 k-points) on 16 vCPUs.", "Together these used 6.8 vCPU-hours and 4 s of an H100.", "These runs were for 4 cuts of its faces together."]}}